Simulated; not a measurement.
{"material": "amorphous Ca₀.₆Ta₀.₄O₁.₆ on GaN", "family": "amorphous insulators on GaN and silicon carbide", "design": {"channel": "GaN", "host": "Ca", "guest": "Ta", "share": 0.4, "nitrogen": 0}, "what": "one cell of amorphous Ca₀.₆Ta₀.₄O₁.₆", "formula": "Ca24Ta16O64", "method": "Quenched from the melt with the learned potential PET-MAD, which also gave the vibrations, and relaxed with its cell in r²SCAN (our DFT code). The gap with vibrations is from one snapshot, so its difference from the gap at rest is noisy. A gap is at Γ. It passes over one filled level for every 20 anions, and up to as many empty ones that are spread over fewer than ten atoms. The optical permittivity is from r²SCAN in VASP.", "check_against_measurements": {"summary": "Barriers for holes were compared with 18 photoemission values from three groups, mostly of simple oxides on GaN. A change of insulator within one group's values was 0.63 eV off, against 1.03 eV for predicting no change, but among the metal oxides alone it was hardly better than predicting no change. Barriers for electrons failed the same check (1.6 eV off, no better than no change), and oxynitrides, the interface's own dipole and the other properties are unchecked.", "properties": {"barrier for holes": {"bar": "missed, with an error in a change of 0.63 eV, where 0.5 was allowed and predicting no change gives 1.03", "least_change_taken_as_resolved": "0.65 eV"}}, "failed": {"barrier for electrons": "an error in a change of 1.63 eV, against a bar of 0.50 and 1.60 for predicting no change"}}, "known_limit": "Against 12 measured cases on GaN and SiC, ten of this method's conduction edges were within about 0.8 eV, as often high as low. MgO's was about 3 eV too low, and that of an oxide of Al and Ti 1.5 eV too high. So a change in the barrier for electrons between insulators was no better than predicting none.", "caveats": ["By our own rule, a cell is partly crystallised if its cations' strongest Bragg peak is over half a perfect crystal's. Glassy ones have 0.15 to 0.4 of it, and some lie between.", "The hybrid's gaps of these glasses can miss those of real films by about 2 eV either way. Silica's is 9.9 eV against a measured 8.9 (Afanas'ev and Stesmans, 2000), and MgO's barriers on GaN are 2.3 eV for holes and 0.1 for electrons, against a measured 1.2 and 2.8 (Supardan and colleagues, 2019)."], "quench_ps": 14.1, "partly_crystallised": false, "density_g_cm3": 5.262, "optical_permittivity_zz": 3.489, "gap_ev": {"r2scan": 4.16, "hse06": 5.226, "dielectric_dependent_pbe0": 6.33, "dielectric_dependent_pbe0_with_vibrations": 6.161}, "cations": {"Ca": {"anions_around": 6.0, "median_bond_angstrom": 2.389}, "Ta": {"anions_around": 5.625, "median_bond_angstrom": 1.941}}, "largest_force_left_ev_angstrom": 0.237, "structure_from_learned_potential": {"lattice_angstrom": [[11.732, 0.0, 0.0], [0.0, 11.732, 0.0], [0.0, 0.0, 11.732]], "sites_fractional": [["O", 0.4162, 0.5214, 0.3823], ["O", 0.4264, 0.2197, 0.2653], ["Ca", 0.2221, 0.3938, 0.7234], ["O", 0.202, 0.0263, 0.7902], ["Ca", 0.079, 0.6298, 0.8191], ["Ta", 0.8631, 0.0725, 0.786], ["O", 0.7014, 0.605, 0.224], ["O", 0.9223, 0.6609, 0.9162], ["Ta", 0.2573, 0.4369, 0.4458], ["O", 0.0976, 0.7622, 0.6741], ["O", 0.0966, 0.2116, 0.0748], ["Ta", 0.4433, 0.3079, 0.8782], ["Ca", 0.3877, 0.9229, 0.4891], ["O", 0.2732, 0.3885, 0.2785], ["O", 0.177, 0.9623, 0.575], ["Ca", 0.2371, 0.1997, 0.3618], ["Ca", 0.0672, 0.0426, 0.1737], ["O", 0.1184, 0.2547, 0.8001], ["Ta", 0.4481, 0.3963, 0.2847], ["O", 0.8852, 0.3261, 0.4509], ["Ca", 0.8916, 0.81, 0.0205], ["Ta", 0.7503, 0.6395, 0.5562], ["Ca", 0.7272, 0.0483, 0.2476], ["Ca", 0.6974, 0.9328, 0.4819], ["O", 0.2546, 0.5933, 0.7628], ["Ta", 0.5, 0.1847, 0.4265], ["O", 0.0562, 0.2804, 0.2988], ["O", 0.503, 0.428, 0.7664], ["Ta", 0.2043, 0.8868, 0.7199], ["O", 0.1498, 0.5585, 0.4351], ["O", 0.2244, 0.8015, 0.4224], ["Ta", 0.0119, 0.3253, 0.1515], ["O", 0.6777, 0.7913, 0.0212], ["Ca", 0.2737, 0.423, 0.0798], ["O", 0.3559, 0.2523, 0.0096], ["O", 0.0326, 0.4528, 0.7259], ["Ta", 0.125, 0.9267, 0.4069], ["Ca", 0.7886, 0.5574, 0.8164], ["O", 0.6747, 0.647, 0.693], ["O", 0.8024, 0.9652, 0.914], ["O", 0.9171, 0.6967, 0.1847], ["Ca", 0.5144, 0.4451, 0.5608], ["Ca", 0.528, 0.0882, 0.7018], ["O", 0.344, 0.838, 0.6717], ["Ca", 0.8858, 0.5418, 0.0676], ["O", 0.055, 0.9152, 0.0319], ["O", 0.7259, 0.0966, 0.7195], ["Ca", 0.1259, 0.1411, 0.635], ["O", 0.5439, 0.9368, 0.5877], ["O", 0.044, 0.8762, 0.2818], ["O", 0.9385, 0.1825, 0.6855], ["O", 0.3756, 0.108, 0.4888], ["Ta", 0.9391, 0.8184, 0.6312], ["Ca", 0.758, 0.4364, 0.3336], ["O", 0.6856, 0.7302, 0.4412], ["O", 0.7646, 0.867, 0.2796], ["O", 0.054, 0.0985, 0.4481], ["O", 0.5785, 0.2292, 0.5612], ["O", 0.1634, 0.3258, 0.5181], ["Ta", 0.796, 0.7102, 0.2931], ["O", 0.3193, 0.48, 0.5853], ["O", 0.3359, 0.4425, 0.8972], ["O", 0.9634, 0.9458, 0.7357], ["Ca", 0.7496, 0.3181, 0.9711], ["Ca", 0.1047, 0.687, 0.272], ["O", 0.2879, 0.9898, 0.049], ["O", 0.9595, 0.3859, 0.9562], ["O", 0.5492, 0.9442, 0.8507], ["O", 0.5908, 0.3415, 0.3463], ["O", 0.7819, 0.8324, 0.6264], ["Ca", 0.9889, 0.4829, 0.5259], ["O", 0.9062, 0.6476, 0.6272], ["Ca", 0.2717, 0.6684, 0.5753], ["Ca", 0.7639, 0.2627, 0.6009], ["O", 0.2154, 0.0203, 0.3121], ["Ca", 0.2118, 0.1498, 0.9305], ["O", 0.8151, 0.3661, 0.7635], ["Ca", 0.5449, 0.7967, 0.716], ["O", 0.7181, 0.502, 0.98], ["O", 0.8704, 0.6099, 0.4043], ["O", 0.9031, 0.1318, 0.2354], ["Ta", 0.2013, 0.858, 0.0205], ["O", 0.0818, 0.4654, 0.1359], ["O", 0.5756, 0.0576, 0.3635], ["Ta", 0.653, 0.9356, 0.9672], ["O", 0.3764, 0.2162, 0.7714], ["O", 0.615, 0.032, 0.0877], ["O", 0.4552, 0.6342, 0.6525], ["O", 0.8039, 0.1049, 0.4443], ["Ta", 0.9677, 0.3247, 0.8097], ["O", 0.4632, 0.4601, 0.1399], ["O", 0.7109, 0.4876, 0.5256], ["Ca", 0.5859, 0.6055, 0.0578], ["O", 0.2018, 0.8003, 0.8713], ["O", 0.9742, 0.8702, 0.4911], ["Ca", 0.4383, 0.1111, 0.1109], ["O", 0.3909, 0.3208, 0.4494], ["O", 0.5796, 0.2418, 0.922], ["O", 0.8544, 0.3639, 0.1648], ["Ta", 0.4124, 0.5688, 0.792], ["O", 0.888, 0.1807, 0.9002], ["O", 0.2151, 0.7392, 0.12], ["Ta", 0.9309, 0.1815, 0.3875], ["O", 0.4787, 0.6639, 0.8959]]}, "structure_after_r2scan": {"lattice_angstrom": [[11.84, 0.157, 0.331], [0.157, 11.693, 0.299], [0.331, 0.299, 11.144]], "sites_fractional": [["O", 0.3971, 0.517, 0.2859], ["O", 0.4929, 0.2012, 0.2935], ["Ca", 0.2714, 0.3563, 0.6998], ["O", 0.1921, 0.0222, 0.7749], ["Ca", 0.0766, 0.5754, 0.8276], ["Ta", 0.8802, 0.0563, 0.7958], ["O", 0.7193, 0.6025, 0.198], ["O", 0.9111, 0.6491, 0.8717], ["Ta", 0.2577, 0.4277, 0.4147], ["O", 0.1015, 0.7313, 0.6812], ["O", 0.0789, 0.2084, 0.0859], ["Ta", 0.426, 0.2926, 0.9592], ["Ca", 0.4079, 0.9244, 0.5313], ["O", 0.2886, 0.3465, 0.2656], ["O", 0.1237, 0.9343, 0.5707], ["Ca", 0.1865, 0.1925, 0.2527], ["Ca", 0.9373, 0.0417, 0.1075], ["O", 0.1255, 0.2494, 0.7846], ["Ta", 0.4759, 0.3714, 0.268], ["O", 0.8732, 0.3301, 0.4622], ["Ca", 0.9517, 0.8106, 0.9369], ["Ta", 0.7628, 0.6928, 0.5197], ["Ca", 0.6907, 0.0769, 0.2894], ["Ca", 0.6855, 0.9727, 0.567], ["O", 0.2569, 0.5482, 0.7685], ["Ta", 0.4736, 0.1733, 0.4767], ["O", 0.0277, 0.3087, 0.2925], ["O", 0.4771, 0.415, 0.7583], ["Ta", 0.1764, 0.8712, 0.7474], ["O", 0.1431, 0.5383, 0.381], ["O", 0.2777, 0.8182, 0.428], ["Ta", 0.9992, 0.3487, 0.1266], ["O", 0.6515, 0.7818, 0.1034], ["Ca", 0.2629, 0.523, 0.1311], ["O", 0.3464, 0.2, 0.0753], ["O", 0.0204, 0.4424, 0.7018], ["Ta", 0.1679, 0.9251, 0.3895], ["Ca", 0.7855, 0.5591, 0.7687], ["O", 0.6908, 0.7255, 0.6671], ["O", 0.8218, 0.9604, 0.9494], ["O", 0.9087, 0.7341, 0.1313], ["Ca", 0.5206, 0.4736, 0.5494], ["Ca", 0.5293, 0.0961, 0.7836], ["O", 0.3179, 0.827, 0.6949], ["Ca", 0.8558, 0.5631, 0.0437], ["O", 0.0712, 0.9601, 0.0012], ["O", 0.7405, 0.0742, 0.7354], ["Ca", 0.1431, 0.1349, 0.6079], ["O", 0.5263, 0.9493, 0.6673], ["O", 0.1177, 0.9028, 0.2269], ["O", 0.9483, 0.1688, 0.6813], ["O", 0.3459, 0.1135, 0.5553], ["Ta", 0.9838, 0.8103, 0.5839], ["Ca", 0.7722, 0.4651, 0.333], ["O", 0.6847, 0.7763, 0.3935], ["O", 0.7829, 0.9193, 0.198], ["O", 0.0528, 0.0916, 0.4037], ["O", 0.574, 0.2104, 0.5909], ["O", 0.1708, 0.3255, 0.5144], ["Ta", 0.7727, 0.7477, 0.2355], ["O", 0.3246, 0.4991, 0.5392], ["O", 0.348, 0.4415, 0.9619], ["O", 0.966, 0.9162, 0.7443], ["Ca", 0.7235, 0.3297, 0.9712], ["Ca", 0.0492, 0.6813, 0.2662], ["O", 0.3114, 0.9487, 0.0534], ["O", 0.9773, 0.3885, 0.9431], ["O", 0.5835, 0.9295, 0.9105], ["O", 0.6006, 0.4048, 0.3512], ["O", 0.8404, 0.8601, 0.5414], ["Ca", 0.9962, 0.4697, 0.5087], ["O", 0.9168, 0.6572, 0.5884], ["Ca", 0.2771, 0.671, 0.5844], ["Ca", 0.7581, 0.251, 0.6159], ["O", 0.2755, 0.0335, 0.332], ["Ca", 0.2013, 0.1304, 0.9365], ["O", 0.8139, 0.3516, 0.7692], ["Ca", 0.5299, 0.7922, 0.7781], ["O", 0.7054, 0.5155, 0.9472], ["O", 0.8643, 0.6534, 0.3572], ["O", 0.8617, 0.1639, 0.2385], ["Ta", 0.1865, 0.861, 0.067], ["O", 0.0692, 0.4898, 0.1213], ["O", 0.5469, 0.0297, 0.4265], ["Ta", 0.6756, 0.9305, 0.036], ["O", 0.36, 0.2201, 0.8348], ["O", 0.6035, 0.0446, 0.1216], ["O", 0.458, 0.6356, 0.6692], ["O", 0.7965, 0.1147, 0.466], ["Ta", 0.9735, 0.3118, 0.7981], ["O", 0.5224, 0.3829, 0.1035], ["O", 0.716, 0.5391, 0.5287], ["Ca", 0.576, 0.5886, 0.0696], ["O", 0.1601, 0.7905, 0.9024], ["O", 0.0437, 0.8016, 0.4262], ["Ca", 0.4209, 0.0505, 0.1823], ["O", 0.4106, 0.3289, 0.4538], ["O", 0.5712, 0.2325, 0.924], ["O", 0.8438, 0.3839, 0.1466], ["Ta", 0.4083, 0.5508, 0.8114], ["O", 0.9019, 0.167, 0.9117], ["O", 0.2009, 0.7081, 0.1287], ["Ta", 0.9211, 0.1896, 0.3848], ["O", 0.4625, 0.6505, 0.921]]}, "run_times": ["r²SCAN and HSE06 on the channel's crystal in our DFT code (4 atoms): 11 s on 16 vCPUs (Intel Xeon).", "melt, quench and vibrations of the glass with PET-MAD, 6 runs (104 atoms): 1,670 to 2,508 s each on 4 vCPUs (AMD EPYC).", "r²SCAN relaxation of the glass in our DFT code, 6 runs (104 atoms): 257 to 1,081 s each on 16 vCPUs (AMD EPYC, Intel Xeon).", "levels of the glass in our DFT code, once with HSE06 and twice with dielectric-dependent PBE0, 6 runs (104 atoms): 251 to 654 s each on 16 vCPUs (AMD EPYC, Intel Xeon).", "melt and quench of the insulator on the channel with PET-MAD, 10 runs (281 atoms): 1,226 to 1,910 s each on 16 vCPUs (AMD EPYC, Intel Xeon).", "r²SCAN relaxation of the stack in our DFT code, 10 runs (371 atoms): 450 to 1,004 s each on 16 vCPUs (AMD EPYC, Intel Xeon)."]}